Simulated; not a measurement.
{"step": "SiCl3* → SiCl2* + Cl*", "face": "IrSi(011)", "about": "Part of a network of reactions for the thermal atomic layer deposition of IrSi on itself. The slab was cut from the crystal at rev-vdW-DF2's lattice (a = 5.556, b = 3.295, c = 6.265 Å), and is 7.4 Å thick, with its lowest 50% of atoms held and Si outermost. In rev-vdW-DF2 it had the lowest surface energy, by only 1 to 3%, of 38 endings of 9 low-index faces that aren't polar, each in its smallest cell, at chemical potentials midway between those of the film's equilibria with its two neighbouring solids. In rev-vdW-DF2's tests of this slab with Cl, CO and an adatom, a finer k-mesh than the energies' moved an energy of adsorption by up to 0.03 eV (1.6%), and more held layers by 0.07 eV (4.1%), where the percentages are of those energies' mean size.", "method": "Plane-wave PAW DFT in our DFT code. rev-vdW-DF2 made the structures and vibrations, from starts that learned potentials proposed, and r²SCAN+rVV10, optB88-vdW and RPBE are single points on those structures. optB88-vdW is close kin to rev-vdW-DF2, so their agreement shows little, and RPBE has no dispersion, so it binds large fragments too weakly. A star marks what is adsorbed. Each fragment is alone in its cell on a clean face, where a film that grows is crowded and rough. Energies are electronic, with no zero-point energy unless they say so. The slab is Ir48Si48, with its lowest 48 atoms held, in a cell of 1.57 nm² by 22.5 Å, with a dipole correction. Its k-mesh is 2×2 shifted for structures and 2×2 shifted for energies, which are extrapolated from a Gaussian smearing of 0.2 eV. Each energy had a search for lower electronic states. rev-vdW-DF2's also tested for a magnet, and the other methods have spin only where it found one. Wavenumbers are with the slab held still, so by the reduced mass the stretch of a bond to one of its atoms is too low, by up to about half where that atom is much the lighter. Reactants and products are each at their lowest found, and apart, from runs that aren't among those timed here. Atoms count as bonded within 1.22 times the sum of their covalent radii plus 0.1 Å, and hollows of different stacking aren't told apart.", "search": "The learned potential PET-MAD began 18 scans and 40 guesses with the bonds half made, and refined the lowest, which it also tried at 24 other places. Another learned potential climbed from 32 copies of the lowest tops. DFT tried 3 of the lowest paths, and a lower one may exist. Moves between sites and conformers are taken to be faster than the step. One calculator jumped between all these structures, which is the likely cause of any warning on its trajectory's energy.", "known_errors": ["Against 15 barriers of small molecules on Ru, Rh, Ir and NiAl, derived from measurements (three are those of functionals that match molecular beams, one of them RPBE), the mean absolute error was 0.41 eV (46% of the mean size) in rev-vdW-DF2, 0.50 (55%) in r²SCAN+rVV10, 0.35 (39%) in optB88-vdW and 0.16 (18%) in RPBE. On average rev-vdW-DF2 put the 7 from the gas 0.56 eV (77%) too low, the 5 splittings on the surface 0.29 eV (31%) too low and the 3 recombinations 0.28 eV (22%) too high. In rev-vdW-DF2, 29 differences between them of over 0.2 eV (0.87 on average) were 58% off, and 86% had the right sign. So rev-vdW-DF2 missed our pass mark (0.2 eV and 25%, with differences under 50% off and 85% right in sign). RPBE met it. Trends between faces are barely tested. No measured case had a halogen, a precursor or a large ligand, or was on Mo or a silicide.", "A random 162 steps were searched again on PET-MAD alone, about three times as hard and from another seed. In rev-vdW-DF2 its top was over 0.1 eV lower (about 14% of a typical barrier) in 24, and that much higher in 11. Only 10 of the lower ones were converged saddles that lead to the products, and those were at most 0.5 eV lower.", "As a test of the program alone, VASP made r²SCAN+rVV10 single points on the same structures for 1099 steps of smaller fragments without spin. Its barriers differed from our DFT code's by a mean 0.004 eV (0.6% of their mean size), and by at most 0.03."], "outcome": "The top is a saddle that was converged on DFT's forces, with a negative curvature along its mode. DFT relaxations from its two sides gave the structures before and after it. Those could stop at 0.05 eV/Å, so either may be a shelf and no true minimum.", "top_above_the_reactants_eV": {"rev-vdW-DF2": 0.02, "r²SCAN+rVV10": 0.03, "optB88-vdW": 0.02, "RPBE": 0.05, "range": "0.03 eV, of values near zero (0.01 eV without RPBE)"}, "reaction_energy_eV": {"rev-vdW-DF2": -0.67, "r²SCAN+rVV10": -0.78, "optB88-vdW": -0.65, "RPBE": -0.75, "range": "0.13 eV, 18% of their mean size (0.13 eV without RPBE)", "signs": "agree"}, "rates": {"about": "By transition-state theory, at kT/h over the highest in free energy of the top and the two sides, with no tunnelling, diffusion or count of equivalent paths. Where two fragments meet, a constant is per site, and is to be multiplied by both coverages. The adsorbate's atoms vibrate harmonically on a rigid slab, with imaginary modes and those under 50 cm⁻¹ raised to that, which understates the entropy of what is loosely bound.", "°C": [200, 300, 400], "forward": {"rev-vdW-DF2_zero_point_change_to_the_top_eV": -0.01, "rev-vdW-DF2_prefactor_over_the_top_at_300_°C_per_s": "3.9e+12", "log10_rate_constant_per_s": {"rev-vdW-DF2": [12.5, 12.5, 12.6], "r²SCAN+rVV10": [12.4, 12.4, 12.5], "optB88-vdW": [12.5, 12.5, 12.5], "RPBE": [12.1, 12.2, 12.3], "range": [0.4, 0.3, 0.3], "range_without_RPBE": [0.1, 0.1, 0.1]}}, "backward": {"rev-vdW-DF2_zero_point_change_to_the_top_eV": -0.01, "rev-vdW-DF2_prefactor_over_the_top_at_300_°C_per_s": "2.6e+12", "log10_rate_constant_per_s": {"rev-vdW-DF2": [5.2, 6.5, 7.4], "r²SCAN+rVV10": [3.9, 5.4, 6.5], "optB88-vdW": [5.4, 6.6, 7.5], "RPBE": [4.0, 5.5, 6.5], "range": [1.5, 1.2, 1.0], "range_without_RPBE": [1.5, 1.2, 1.0]}}}, "in_rev-vdW-DF2": {"apart": {"SiCl3*": "Si to 1 Ir; Cl to 1 Si", "Cl*": "Cl to 1 Si", "SiCl2*": "Si to 2 Ir"}, "along_the_path": {"before": {"eV_against_the_top_on_the_structures_mesh": -0.02, "parting_Cl1–Si2_Å": 2.28, "bonded": "Cl to 1 Si; Si to 1 Ir"}, "top": {"eV_against_the_top_on_the_structures_mesh": 0.0, "parting_Cl1–Si2_Å": 2.49, "bonded": "Cl to 1 Si; Si to 1 Ir"}, "after": {"eV_against_the_top_on_the_structures_mesh": -0.74, "parting_Cl1–Si2_Å": 3.92, "bonded": "Cl to 1 Si; Si to 2 Ir"}}, "at_the_top": {"bonds_to_the_slab_Å": {"Cl1–Si(s)": [2.27], "Si2–Ir(s)": [2.27]}, "own_bonds_Å": {"Cl1–Si2": 2.49, "Si2–Cl3": 2.08, "Si2–Cl4": 2.08}, "bader_charge_e": -0.01, "bader_charges_e": {"Cl1": -0.68, "Si2": 2.1, "Cl3": -0.72, "Cl4": -0.72}, "work_function_eV": {"clean": 4.95, "with_it": 5.01}, "d_band_centre_of_the_bonded_atoms_when_clean_eV": -2.08, "largest_move_of_a_slab_atom_Å": 0.19, "wavenumbers_cm-1": "83i 34 51 64 116 137 153 164 247 282 511 534", "structure_Å": "Cl1 0.00 0.00 2.37; Si2 -2.33 0.24 1.54; Cl3 -2.57 2.06 2.53; Cl4 -3.21 -1.14 2.82; Si(s) 0.40 0.07 0.13; Ir(s) -1.94 -0.24 -0.64"}}, "run_times": ["a search for a fragment's poses with the learned potential PET-MAD (100 atoms): 386 s on 16 vCPUs (AMD EPYC).", "a search for a step's saddles with the learned potential PET-MAD (100 atoms): 1,469 s on 16 vCPUs (Intel Xeon).", "rev-vdW-DF2 search for a saddle and its ends in our DFT code, with the learned potential PET-MAD choosing the steps (100 atoms): 975 s on 16 vCPUs (Intel Xeon).", "rev-vdW-DF2 relaxation of a slab in our DFT code (96 atoms): 55 s on 16 vCPUs (AMD EPYC).", "rev-vdW-DF2 single point on a slab in our DFT code, with a search for lower electronic states, 3 runs (96 to 100 atoms): 24 to 247 s each on 16 vCPUs (AMD EPYC).", "r²SCAN+rVV10 single point on a slab in our DFT code, with a search for lower electronic states, 2 runs (96 to 100 atoms): 126 to 198 s each on 16 vCPUs (AMD EPYC, Intel Xeon).", "optB88-vdW single point on a slab in our DFT code, with a search for lower electronic states, 2 runs (96 to 100 atoms): 24 to 53 s each on 16 vCPUs (AMD EPYC, Intel Xeon).", "RPBE single point on a slab in our DFT code, with a search for lower electronic states, 2 runs (96 to 100 atoms): 22 to 40 s each on 16 vCPUs (AMD EPYC).", "searches for saddles and their ends with a learned potential, and not DFT (100 atoms): 7 s on one shared H100.", "rev-vdW-DF2 force constants of an adsorbate by finite differences in our DFT code (100 atoms): 903 s on 16 vCPUs (Intel Xeon)."]}